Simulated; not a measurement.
{"material": "amorphous SiO₂/largely crystalline HfO₂ with an oxide layer of 75% Dy and 25% Y", "family": "dipole layers between amorphous silica and largely crystalline hafnia", "design": {"dopant": "Y", "codopant": "Dy", "share": 75}, "added_cations_1e14_per_cm2": {"Dy": 5.44, "Y": 1.81}, "method": "Learned potentials made this structure. NEP89 quenched the two films, and PET-MAD relaxed them, and then, with every mass set to 25 u, melted the middle of the stack at 5000 K, held it at 3200 K for 4.5 ps, cooled it to 1400 K in 9 ps and then to 100 K, and relaxed it. r²SCAN in our DFT code at 500 eV (PAW, Γ point, dipole correction) then relaxed it for up to 12 steps, towards 0.12 eV/Å. Atoms tagged 0 stayed where the potentials put them, and those tagged 2 moved as one body. The undoped stacks' and crystalline oxides' values were calculated beforehand in our DFT code, with the same PAW files. A threshold shift is the vacuum step of a blank, which is the same stack with a layer of HfO₂, less this stack's. The learned potential is poor for open 4f shells, so it melted Y in place of Dy, and only the DFT relaxation tells the two apart. There Dy is trivalent, with its 4f electrons held in the core, so their levels are left out of the gap.", "check_against_measurements": "This method missed its check: for six elements, differences between mean shifts were 0.32 V off, where 0.25 was allowed and predicting no change gives 0.44. That supports a large change's direction, and not its size. The other quantities are unchecked. Measured with Dy alone, in other stacks: about −0.25 V from a 1 nm cap, of which an unknown share reached the interface (Van Elshocht et al., Journal of Vacuum Science and Technology B 27, 209, 2009). Measured with Y alone, in other stacks: −0.14 V for 0.1 nm of its oxide, and −0.22 V for 0.7 nm (Zheng et al., IEEE Transactions on Electron Devices, 2022).", "limits": "There is no silicon channel, gate metal or fixed charge, and the layer was put at the interface by hand. The potentials have no explicit long-range electrostatics. PET-MAD's energies favour large dipoles more than r²SCAN's do, so it probably exaggerates differences between layers. The slab's free faces can set its gap. The melt's height is fixed by an assumed volume for each oxide, which the added thickness mostly repeats.", "note": "This is one small glass. Its step scatters from glass to glass by 0.6 to 1.2 V, depending on the layer, so only the mean of many is a prediction. A state's shares are as our DFT code divides it among the atoms, and another division would give other shares.", "caution": "Some of these results are doubtful; see the notes after them.", "zero_of_the_shifts": "The blank only adds HfO₂ to HfO₂, which should shift nothing, yet its vacuum step lies 0.26 ± 0.05 V from that of the stack with no layer, for an unknown cause. So the zero of these shifts is unsure by about that much, and those from the blank were mostly more negative than the measured ones.", "threshold_shift_of_all_cells_V": {"mean": -0.321, "standard_error": 0.068, "cells": 128, "mean_from_the_stack_with_no_layer": -0.056}, "r2SCAN": {"vacuum_step_hafnia_less_silica_eV": -2.244, "slab_gap_eV": 3.505, "highest_filled_state_shares": {"O": 0.96, "Si": 0.03, "Hf": 0.0, "Dy": 0.01, "Y": 0.0}, "lowest_empty_state_shares": {"O": 0.47, "Si": 0.0, "Hf": 0.53, "Dy": 0.0, "Y": 0.0}, "threshold_shift_V": 1.189, "largest_force_left_eV_per_angstrom": 0.136, "dopants": {"Dy": {"effective_coordination_number": 5.44, "oxygen_bond_angstrom": 2.268, "share_of_its_oxygens_on_Si": 0.46, "share_of_its_oxygens_on_Hf": 0.61}, "Y": {"effective_coordination_number": 5.91, "oxygen_bond_angstrom": 2.301, "share_of_its_oxygens_on_Si": 0.42, "share_of_its_oxygens_on_Hf": 0.67}}, "Si_O_Si_bridges": 38, "oxygens_on_one_Si": 20, "O_O_bonds": 0}, "structure_from_the_learned_potentials": {"cell_angstrom": [10.5, 10.5, 29.0], "elements": "O Si O O O Si Si Si Si O O Si O O Si O O Si O O O Si O O O O O Si Si Si O O O O O Si O Si O Si O O O Si Si O O O Si Si O O Si O Si O O O O O O Si O O Si O O O O O O Si Hf O O Hf O Hf O Hf O O Hf O Hf O O O O O Hf Hf Hf O O Hf O O O Hf O Hf O Hf O O O O Hf Hf Hf Hf O Hf O O O Hf O O O O O Hf O Hf O O O O Hf O O O O Hf O O O O O Hf O O O O O Dy Dy Dy Dy Dy O O O O O Y Y Dy O O O O", "tags": "00010110100001111010110111100011010001011100000110011110100001100101011122221121112222111111222122112222111122111222211221212211111221112122221111111111111111111111", "positions_angstrom": [[9.705, 2.914, 5.144], [5.353, 4.503, 6.554], [2.316, 9.972, 5.668], [6.078, 3.511, 10.406], [0.91, 6.389, 7.484], [9.21, 6.297, 11.931], [6.862, 7.337, 13.838], [0.956, 6.766, 5.885], [0.62, 7.914, 13.981], [6.154, 0.969, 7.75], [7.594, 1.298, 5.582], [10.492, 2.656, 8.294], [0.578, 3.699, 7.198], [7.697, 8.576, 9.897], [4.819, 2.556, 10.933], [1.52, 7.272, 9.828], [1.111, 10.058, 10.498], [9.18, 1.547, 5.92], [6.014, 10.338, 9.753], [6.654, 5.392, 6.175], [1.167, 4.492, 11.571], [4.812, 2.538, 15.909], [1.204, 1.643, 8.672], [0.04, 6.94, 12.686], [8.423, 0.754, 16.477], [5.264, 1.658, 12.164], [9.187, 4.667, 12.01], [7.882, 5.614, 7.18], [3.874, 9.891, 6.205], [2.011, 6.292, 8.67], [10.347, 7.927, 15.386], [6.51, 6.152, 9.91], [5.508, 2.968, 6.037], [3.178, 6.106, 11.874], [10.183, 0.298, 5.571], [0.75, 9.684, 6.134], [4.953, 0.424, 5.502], [7.814, 7.069, 9.485], [9.308, 1.839, 7.519], [2.654, 4.811, 11.03], [9.279, 0.14, 9.597], [3.632, 3.57, 11.378], [0.666, 5.363, 5.062], [6.073, 1.426, 6.184], [3.725, 6.947, 6.367], [9.153, 5.271, 6.336], [5.13, 4.514, 8.176], [2.468, 4.915, 9.405], [10.306, 3.677, 11.261], [10.303, 4.247, 5.877], [4.221, 5.457, 5.91], [10.028, 3.45, 9.649], [0.501, 0.107, 9.108], [10.39, 2.283, 11.984], [6.311, 4.642, 9.293], [3.804, 10.355, 7.769], [2.176, 7.484, 13.992], [2.442, 7.147, 5.431], [4.506, 8.368, 6.13], [0.769, 9.697, 7.767], [0.193, 8.203, 5.668], [9.186, 1.48, 15.253], [6.04, 1.523, 15.482], [7.91, 7.113, 7.831], [4.909, 0.551, 8.719], [7.772, 0.052, 11.618], [7.689, 4.542, 8.402], [4.254, 1.707, 9.63], [3.37, 6.848, 7.964], [5.012, 3.959, 15.188], [9.13, 6.585, 10.329], [7.634, 10.144, 10.075], [0.866, 6.532, 23.5], [0.857, 2.529, 21.932], [0.865, 5.055, 22.116], [4.364, 1.278, 23.512], [9.798, 4.227, 20.289], [1.74, 1.006, 16.384], [2.615, 5.381, 23.932], [0.805, 9.576, 19.362], [6.167, 8.759, 13.688], [7.884, 2.499, 18.699], [6.113, 3.941, 22.406], [6.115, 0.129, 23.938], [0.862, 1.274, 23.512], [7.861, 10.308, 22.118], [2.312, 6.489, 19.954], [2.854, 3.846, 20.319], [4.218, 6.906, 16.116], [0.281, 1.062, 15.118], [5.633, 6.896, 17.502], [4.497, 2.76, 19.53], [7.864, 6.53, 23.502], [4.36, 7.778, 21.924], [0.864, 10.31, 22.11], [7.697, 8.258, 19.677], [2.612, 2.571, 23.886], [7.859, 2.531, 21.926], [9.569, 8.945, 20.33], [9.107, 7.32, 16.833], [6.116, 7.821, 23.88], [7.863, 1.279, 23.51], [4.364, 10.306, 22.123], [2.614, 3.939, 22.41], [7.383, 8.066, 17.641], [0.519, 7.708, 18.355], [3.096, 1.323, 19.237], [4.231, 7.882, 18.757], [6.113, 9.192, 22.408], [9.613, 9.195, 22.396], [0.341, 4.181, 16.438], [4.292, 6.191, 20.136], [0.65, 9.314, 13.161], [4.364, 6.525, 23.507], [2.607, 7.824, 23.877], [9.606, 2.575, 23.888], [7.859, 7.78, 21.917], [6.691, 0.995, 17.52], [6.75, 5.226, 17.269], [9.615, 5.386, 23.93], [4.363, 5.054, 22.117], [7.817, 10.261, 18.9], [9.614, 7.826, 23.867], [4.412, 10.02, 19.39], [4.36, 2.527, 21.927], [2.612, 9.192, 22.402], [3.373, 1.84, 15.671], [6.32, 6.612, 19.631], [2.547, 9.381, 20.267], [7.673, 7.035, 15.273], [0.346, 6.106, 19.875], [9.615, 0.131, 23.928], [6.114, 5.379, 23.93], [8.526, 0.993, 13.867], [6.007, 9.146, 20.382], [8.294, 1.214, 20.08], [2.609, 0.129, 23.931], [8.949, 6.578, 19.127], [7.863, 5.058, 22.115], [0.866, 7.78, 21.913], [6.11, 2.572, 23.881], [9.612, 3.943, 22.411], [5.205, 10.173, 17.603], [1.529, 10.008, 17.58], [5.169, 2.608, 17.544], [4.225, 5.352, 18.355], [5.896, 6.023, 13.867], [9.915, 0.307, 12.113], [7.239, 4.721, 15.279], [3.69, 5.807, 14.271], [7.673, 4.724, 19.232], [1.102, 2.748, 19.59], [5.878, 4.085, 20.337], [7.972, 7.015, 12.668], [1.876, 5.123, 15.719], [9.194, 3.137, 15.448], [0.88, 4.942, 18.303], [6.459, 0.404, 13.402], [2.494, 6.578, 17.527], [1.999, 8.104, 11.597], [10.268, 0.947, 19.747], [5.777, 1.197, 19.744], [9.312, 5.432, 16.541], [0.962, 2.487, 17.379]]}, "structure_after_r2SCAN": {"cell_angstrom": [10.5, 10.5, 29.0], "elements": "O Si O O O Si Si Si Si O O Si O O Si O O Si O O O Si O O O O O Si Si Si O O O O O Si O Si O Si O O O Si Si O O O Si Si O O Si O Si O O O O O O Si O O Si O O O O O O Si Hf O O Hf O Hf O Hf O O Hf O Hf O O O O O Hf Hf Hf O O Hf O O O Hf O Hf O Hf O O O O Hf Hf Hf Hf O Hf O O O Hf O O O O O Hf O Hf O O O O Hf O O O O Hf O O O O O Hf O O O O O Dy Dy Dy Dy Dy O O O O O Y Y Dy O O O O", "tags": "00010110100001111010110111100011010001011100000110011110100001100101011122221121112222111111222122112222111122111222211221212211111221112122221111111111111111111111", "positions_angstrom": [[9.705, 2.914, 5.144], [5.353, 4.503, 6.554], [2.316, 9.972, 5.668], [6.028, 3.556, 10.424], [0.91, 6.389, 7.484], [9.025, 6.042, 11.862], [6.692, 7.224, 13.567], [0.956, 6.766, 5.885], [0.384, 7.646, 13.835], [6.154, 0.969, 7.75], [7.594, 1.298, 5.582], [10.492, 2.656, 8.294], [0.578, 3.699, 7.198], [7.803, 8.548, 9.969], [4.767, 2.598, 10.921], [1.495, 7.258, 9.829], [1.114, 10.082, 10.477], [9.18, 1.547, 5.92], [5.969, 10.181, 9.654], [6.654, 5.392, 6.175], [1.065, 4.463, 11.53], [4.509, 2.475, 15.54], [1.204, 1.643, 8.672], [-0.316, 6.464, 12.924], [8.103, 0.716, 16.317], [5.179, 1.684, 12.147], [8.992, 4.414, 11.899], [7.882, 5.614, 7.18], [3.874, 9.891, 6.205], [2.011, 6.292, 8.67], [10.306, 7.652, 15.353], [6.48, 6.18, 9.87], [5.508, 2.968, 6.037], [3.084, 6.098, 11.755], [10.183, 0.298, 5.571], [0.75, 9.684, 6.134], [4.953, 0.424, 5.502], [7.829, 7.048, 9.483], [9.308, 1.839, 7.519], [2.544, 4.788, 10.962], [9.279, 0.11, 9.532], [3.54, 3.568, 11.349], [0.666, 5.363, 5.062], [6.073, 1.426, 6.184], [3.725, 6.947, 6.367], [9.153, 5.271, 6.336], [5.13, 4.514, 8.176], [2.393, 4.869, 9.343], [10.255, 3.544, 11.259], [10.303, 4.247, 5.877], [4.221, 5.457, 5.91], [9.975, 3.359, 9.654], [0.499, 0.112, 9.084], [10.446, 2.179, 12.013], [6.303, 4.66, 9.288], [3.804, 10.355, 7.769], [1.984, 7.437, 13.747], [2.442, 7.147, 5.431], [4.506, 8.368, 6.13], [0.769, 9.697, 7.767], [0.193, 8.203, 5.668], [9.065, 1.288, 15.142], [5.804, 1.521, 15.185], [7.91, 7.113, 7.831], [4.909, 0.551, 8.719], [7.683, 0.218, 11.442], [7.689, 4.542, 8.402], [4.27, 1.705, 9.625], [3.37, 6.848, 7.964], [4.713, 3.886, 14.826], [9.125, 6.442, 10.283], [7.612, 10.119, 9.974], [0.359, 6.43, 23.119], [0.35, 2.428, 21.55], [0.359, 4.953, 21.735], [3.857, 1.176, 23.131], [9.324, 4.096, 19.91], [1.676, 0.935, 16.429], [2.108, 5.28, 23.551], [0.39, 9.471, 18.968], [6.117, 8.695, 13.436], [7.39, 2.332, 18.509], [5.606, 3.839, 22.025], [5.609, 0.028, 23.557], [0.355, 1.173, 23.13], [7.355, 10.207, 21.736], [1.857, 6.488, 19.615], [2.383, 3.777, 19.943], [3.833, 6.923, 15.768], [0.115, 0.755, 15.223], [5.198, 6.77, 17.152], [4.002, 2.664, 19.105], [7.357, 6.429, 23.121], [3.853, 7.677, 21.543], [0.357, 10.208, 21.729], [7.202, 8.146, 19.32], [2.106, 2.47, 23.505], [7.352, 2.43, 21.545], [9.037, 9.032, 19.962], [8.778, 7.14, 16.591], [5.609, 7.719, 23.498], [7.356, 1.178, 23.129], [3.858, 10.204, 21.742], [2.107, 3.838, 22.029], [6.993, 7.925, 17.294], [-0.021, 7.636, 18.076], [2.502, 1.372, 18.454], [3.777, 7.794, 18.368], [5.606, 9.091, 22.026], [9.106, 9.094, 22.015], [0.038, 4.136, 16.044], [3.794, 6.043, 19.739], [0.231, 8.946, 12.87], [3.857, 6.424, 23.126], [2.1, 7.722, 23.496], [9.099, 2.474, 23.507], [7.352, 7.679, 21.536], [6.288, 0.928, 17.216], [6.337, 5.117, 16.913], [9.108, 5.284, 23.549], [3.856, 4.953, 21.736], [7.271, 10.179, 18.601], [9.107, 7.725, 23.486], [3.927, 9.844, 18.909], [3.853, 2.426, 21.546], [2.105, 9.09, 22.021], [3.098, 1.732, 15.32], [5.839, 6.496, 19.265], [2.091, 9.393, 19.932], [7.593, 6.905, 14.924], [-0.08, 6.001, 19.526], [9.108, 0.03, 23.547], [5.607, 5.278, 23.549], [8.48, 0.724, 13.752], [5.491, 9.024, 19.992], [8.023, 0.998, 19.747], [2.102, 0.028, 23.55], [8.485, 6.48, 18.916], [7.356, 4.957, 21.734], [0.359, 7.679, 21.532], [5.604, 2.47, 23.5], [9.105, 3.841, 22.03], [4.777, 10.096, 17.157], [1.495, 9.663, 17.314], [4.814, 2.57, 17.186], [3.726, 5.307, 17.934], [5.65, 5.985, 13.721], [9.815, 0.22, 11.989], [6.958, 4.592, 14.963], [3.422, 5.682, 14.0], [7.21, 4.606, 18.89], [0.602, 2.784, 19.159], [5.343, 4.003, 19.935], [7.68, 6.769, 12.356], [1.584, 5.116, 15.386], [9.038, 2.957, 15.124], [0.481, 4.929, 17.956], [6.393, 0.334, 13.242], [2.024, 6.725, 17.078], [2.001, 8.222, 11.531], [9.955, 0.853, 19.176], [5.081, 1.045, 19.366], [8.886, 5.219, 16.368], [0.635, 2.53, 17.015]]}, "notes_on_the_results": {"known_limit": "Where our DFT code holds a lanthanide's 4f shell in the core, it uses pslibrary's PAW files with an added f projector. That projector was set by agreement with VASP, so a repeat in VASP isn't wholly independent. "}, "run_times": ["melt and quench of 2 cells with the learned potential PET-MAD, 64 runs (164 atoms): 2,912 to 4,964 s each on 4 vCPUs (AMD EPYC, Intel Xeon).", "r²SCAN relaxation in our DFT code, 128 runs (164 atoms): 131 to 1,145 s each on 16 vCPUs (AMD EPYC, Intel Xeon).", "HSE06 single point in our DFT code, 4 runs (164 atoms): 548 to 1,209 s each on 16 vCPUs (AMD EPYC, Intel Xeon)."]}